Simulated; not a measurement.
{"formula": "Sr2NbN3", "space_group": "C2/c", "property": "point defect", "of": {"defect": "O on N's site", "site": ["N", "8f", 0.1669, 0.338, 0.3749]}, "method": {"name": "r²SCAN supercell at one k-point, searched from several starting structures in PBEsol, corrected for its size, and set against HSE06's band edges", "program": "VASP 6.6.1, with our DFT code for the band edges and the permittivity, and pydefect 0.10.1 for the correction"}, "notes": ["The remaining notes are on the crystal's structure and ground state.", "The gap in r²SCAN is typically 20 to 30% too narrow, by our tests."], "caution": "Some of these results are doubtful; see the notes after them.", "values": {"host_band_gap_eV": 3.36, "stable_charges": null, "transition_levels": [{"charges": "+1/0", "above_valence_band_eV": null, "below_conduction_band_eV": null}, {"charges": "0/-1", "above_valence_band_eV": null, "below_conduction_band_eV": null}], "formation_energy_with_fermi_level_at_valence_band_top_eV": {"+1": -1.68, "0": null, "-1": 3.93}, "formation_energy_with_fermi_level_in_mid_gap_eV": null, "growth_for_these_energies": {"favours_the_defect": "most", "chemical_potentials_from_elements_at_0_K_eV": {"O": -4.44, "N": -1.03}, "in_equilibrium_with": ["solid NbN from the Materials Project", "solid SrO from the Materials Project"]}, "unpaired_electrons": {"+1": 0, "0": 1, "-1": 0}}, "structure": {"cell": {"a": 6.022, "b": 11.237, "c": 12.567, "beta": 92.53}, "sites": [["Sr", "8f", 0.2301, 0.1157, 0.4227], ["Sr", "8f", 0.2414, 0.2017, 0.8578], ["Nb", "8f", 0.2333, 0.4987, 0.3368], ["N", "4e", 0, 0.5874, 0.25], ["N", "4e", 0, 0.998, 0.25], ["N", "8f", 0.1669, 0.338, 0.3749], ["N", "8f", 0.2097, 0.0929, 0.0406]], "relaxed_in": "r²SCAN", "starting_structure": "a calculated one from the Materials Project"}, "ground_state": {"method": "r²SCAN", "program": "our DFT code", "energy_above_hull_meV_per_atom": 0, "magnetic_order": "none"}, "notes_on_the_results": {"notes": ["Charges from +1 to −1 were calculated, in a supercell of 72 atoms whose images lie 10.6 Å apart. There, at one mean-value k-point, away from Γ, VASP relaxed twelve defect structures with PBEsol, and then, with r²SCAN, the best at each charge that the defect held. A relaxation stops, often at its first step in the second functional, once it is predicted to gain under 4 meV more in the first or 8 meV in the second, and that gain is counted. One that runs out of steps may have up to 50 meV left. The size correction (after Kumagai and Oba) uses a static permittivity of 13.2 to 16.3 by axis. Of three sites it is on the one that is lowest at a charge of +1, by 0.92 and 0.95 eV in PBEsol. Its other charges were started only there, and on another site its levels may differ. Of the four sites that N has, only three were calculated.", "Aligned by the mean electrostatic potential, HSE06's valence-band top lies 0.47 eV below r²SCAN's, and its conduction-band bottom 0.20 eV above r²SCAN's, whose gap is 2.68 eV with the supercell's settings. Unless it is said below, a deep level stays put while those edges move, so its depth changes by that edge's shift.", "The charges' crossing (+1/−1) lies 2.81 eV above the valence-band top.", "At a charge of +1, it has 1 Nb at 1.97 Å and 3 Sr at 2.55 to 2.63 Å, where N had 1 Nb at 1.91 Å and 3 Sr at 2.59 to 2.64 Å. At a charge of −1, it has 1 Nb at 2.08 Å and 3 Sr at 2.45 to 2.70 Å, where N had 1 Nb at 1.91 Å and 3 Sr at 2.59 to 2.64 Å, and lies 0.3 Å off the site. At a charge of 0 the defect has the localised electron. 45% of its orbital is on one Nb, with 7% on one N and 6% on another Nb nearby. The first Nb's 3 bonds to N, of 1.87 to 1.98 Å, lengthen by between 0.01 and 0.06 Å, and its bond to O, of 1.97 Å, lengthens by 0.07 Å.", "The following capture's numbers are only for information, and aren't settled, since the energy of one of its two charges isn't. At a charge of 0 the defect can capture a hole from the valence-band top, which frees 2.59 eV. The atoms then move, by 3.0 amu^½ Å in mass-weighted distance, and give 0.70 eV to phonons, so the emission peaks at 1.89 eV. Of that relaxation, 0.17 eV is the correction for the cell's size, mostly for the ions' polarisation beyond it. The motion and its forces are only those within the cell. By the forces that set off that motion, the phonons' mean energy is 56 meV, and so the Huang–Rhys factor is 12. That makes the band 0.47 eV wide at half its height in the cold, and 0.52 eV at 300 K. The two states' parabolas cross 1.3 eV up, which is the classical barrier to capture without light. Any error in HSE06's gap passes into these energies.", "At a charge of 0 the electron is loosely trapped. In our tests such ones came out up to 1.1 eV deeper than in HSE06, so that charge's energy and levels aren't settled. That charge may be the lowest in mid-gap, so the energy there isn't settled.", "These numbers aren't settled, and are only for information. The charges that came out stable are +1, 0 and −1. With the Fermi level at the valence-band top, the formation energy came out at 0.91 eV at a charge of 0. A localised carrier's energy is from an orbital of the distorted cell without it, and moves with its band edge from r²SCAN to HSE06. Counted from the valence-band top, the runs put the level (+1/0) at 2.59 eV and the level (0/−1) at 3.02 eV. In mid-gap the formation energy came out at 0.00 eV.", "N₂ and O₂ are taken as no richer than at 1000 K and 1 bar, and all else is at 0 K. With the Fermi level less than 1.68 eV above the valence-band top its energy is below zero, so it would form until it had pushed the Fermi level back.", "Only the nearest neighbours are listed, so longer bonds may be left out. HSE06 often makes so wide a gap too narrow, by a few tenths of an eV or, in the widest, by over 2 eV, so levels may lie further from one edge or both than is given, and one just inside the true gap may be missed. The edges' error also passes into the formation energies of charged states, and of those with a shallow or localised carrier.", "The remaining notes are on the crystal's structure and ground state.", "Learned potentials relaxed some other structures of this formula and put them higher, and DFT didn't calculate them, so one may still be lower."], "on_the_method": {"known_error": "Twenty donors' levels were 0.15 eV from measured ones on average, but the seven deeper than 0.1 eV were 0.4 off and the worst 1.4; formation energies were 0.5 eV off for Schottky and Frenkel pairs, nearly all in halides, and a like calculation of neutral oxygen vacancies was 0.8 eV off."}}, "run_times": {"this_property": ["Our DFT code, r²SCAN single point (24 atoms, 24 k-points): 12 s on 4 vCPUs (AMD EPYC).", "Our DFT code, HSE06 single point with band energies (24 atoms, 24 k-points, bands at 6 k-points): 3.8 min on 16 vCPUs (AMD EPYC).", "Our DFT code, r²SCAN single point with band energies (24 atoms, 50 k-points, bands at 4 k-points): 10 s on 16 vCPUs (AMD EPYC).", "Our DFT code, r²SCAN DFPT Γ-point phonons, permittivity and Born charges with their ground state (24 atoms, 40 k-points, further k-points of its own for the field's response): 2.0 min on 16 vCPUs (AMD EPYC).", "pydefect, finite-size charge corrections, 14 runs: 2 to 5 s each on 4 vCPUs (AMD EPYC), summing to 38 s.", "Its runs, timed or not, include those on the perfect crystal, and any on an element, but not those behind its hull of competing phases."]}}